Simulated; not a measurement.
{"formula": "Ca5Au2In", "space_group": "I4/mcm", "property": "plasma frequency and Fermi velocity", "method": {"name": "r²SCAN", "program": "The DFT code and BoltzTraP2 26.3.1", "known_error": "In our tests on 28 metals, its plasma frequencies missed the measured ones by 13% in the median and were mostly too high, most of all in the magnets Fe and FeSn, at 1.7 and 2.6 times the measured."}, "notes": ["BoltzTraP2 interpolated the bands from 851 irreducible k-points. The sums over the Fermi surface are at 300 K, without spin–orbit coupling. The plasma frequency is Drude's, unscreened. All electrons are taken to have one mean free path λ, which isn't calculated. Correlations that make electrons heavier are left out."], "structure": {"cell": {"a": 8.028, "c": 14.575}, "sites": [["Ca", "4c", 0, 0, 0], ["Ca", "16l", 0.1687, 0.6687, 0.14], ["Au", "8h", 0.3719, 0.8719, 0], ["In", "4a", 0, 0, 0.25]], "relaxed_in": "r²SCAN", "starting_structure": "a calculated one from the Alexandria database"}, "values": {"plasma_frequency_eV": 2.47, "rms_fermi_velocity_1e5_m_per_s": 3.51, "resistivity_times_mean_free_path_1e-16_ohm_m2": 30.1, "lowest_plasma_frequency_eV": 2.46, "highest_plasma_frequency_eV": 2.5, "resistivity_times_mean_free_path_along_best_axis_1e-16_ohm_m2": 29.7, "resistivity_times_mean_free_path_along_worst_axis_1e-16_ohm_m2": 31.0}, "ground_state": {"method": "r²SCAN", "program": "dft", "energy_above_hull_meV_per_atom": 0, "magnetic_order": "none"}, "notes_on_the_results": {"notes": ["The plasma frequency is 2.46 eV in the ab plane and 2.50 along c, with a root mean square of 2.47. On their own k-mesh, these sums have 0.56 states per eV and atom at the Fermi level.", "The resistivity times λ is 29.7 × 10⁻¹⁶ Ω m² in the ab plane and 31.0 along c, with a harmonic mean of 30.1."]}, "run_times": {"this_property": ["r²SCAN single point with band energies, 9 runs (16 atoms, 5×5×5 k-mesh): from 13 s (bands at 27 k-points) to 89 s (bands at 851 k-points) on 16 vCPUs (AMD EPYC), summing to 5.8 min.", "BoltzTraP2, band interpolation and Boltzmann transport, 5 runs (16 atoms): from 3 s (10 bands, 27 irreducible k-points) to 11 s (11 bands, 851 irreducible k-points) on 4 vCPUs (AMD EPYC), summing to 25 s.", "Together these used 95 vCPU-minutes."]}}